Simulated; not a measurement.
{"material": "amorphous Ti₃₇Zr₃₇Hf₂₆ oxide", "family": "amorphous high-κ oxides", "design": {"base": "Hf", "second": "Zr", "second_percent": 37, "third": "Ti", "third_percent": 37, "fourth": null, "fourth_percent": 0, "nitrogen": 0}, "nominal_atomic_percent": {"Hf": 8.67, "O": 66.67, "Ti": 12.33, "Zr": 12.33}, "method": "The learned potential PET-MAD-S 1.6 cooled 6 melts of about 99 atoms (starting temperature 3400 to 4500 K) at 74 to 99 K/ps, with its pressure corrected to DFT's, to 45% of their starting temperature, and then to 300 K in a few ps. r²SCAN+rVV10 then relaxed each glass's atoms and volume at 0 K. Springs kept the hot anions from pairing. So fast a quench leaves more disorder than a real glass has, and the composition may really crystallise or unmix. VASP then calculated the cells in r²SCAN+rVV10 at one k-point, without spin. A cell counts as relaxed if no force is over 0.15 eV/Å. A learned potential proposes how the ions follow a strain or a field, and directions in which it slides are pinned. That can leave one cell's modulus a fifth too high. The moduli are Voigt's averages, an upper bound. Neighbours are counted within 1.32 times the cation's usual distance to its three nearest anions, and their means are over the cations. The mean bond length averages each kind of bond's median. The formation energy is from the elements' crystals and molecules, whose runs had their own cutoff and k-meshes, with no correction. The electrons' responses are plain r²SCAN's. The spectrum is of independent electrons on a finer mesh, with the empty bands raised by HSE06's shift. Tauc's line is fitted where α is 30,000 to 200,000 per cm, and no gap is given where it ends well below the cells' lowest transitions. The index is at 633 nm, from ε∞ in a finite field, with that spectrum's dispersion.", "check_against_measurements": {"summary": "Against measurements on dense films and bulk glasses of oxides and oxynitrides, this method's mean error, and its root-mean-square error in a change, were: density 1% low and 5% (45 cases); Young's modulus 18% low and 21% (29 cases); index 1% high and 3% (34 cases); dielectric constant κ 3% low and 37% (76 cases); Tauc gap 13% low and 23% (31 cases, and 1 with no value). Over amorphous materials of all sorts, they were 1% high and 2% for 50 bond lengths, and 1% high and 13% for 53 coordination numbers. No formation energy or thermal conductivity was compared.", "properties": {"density": {"bar": "met", "least_change_taken_as_resolved": "12%"}, "Young's modulus": {"bar": "missed, with an error in a change of 21% (23% among films), against a bar of 11% and 64% for predicting no change", "least_change_taken_as_resolved": "26%"}, "refractive index": {"bar": "missed, with an error in a change of 4.1% among films, against a bar of 3.5% and 19% for predicting no change", "least_change_taken_as_resolved": "7%"}, "dielectric constant κ": {"bar": "missed, with an error in a change of 37% (45% among films), against a bar of 15% and 90% for predicting no change", "least_change_taken_as_resolved": "57%"}, "Tauc gap": {"bar": "missed, with an error in a change of 23%, against a bar of 9% and 39% for predicting no change", "least_change_taken_as_resolved": "26%"}, "mean bond length": {"bar": "missed, with an error in a change of 2.7% among films, against a bar of 2% and 22% for predicting no change", "least_change_taken_as_resolved": "4%"}, "mean coordination number": {"bar": "missed, with an error in a change of 13% (15% among films), against a bar of 10% and 69% for predicting no change", "least_change_taken_as_resolved": "17%"}}}, "known_limit": "In the comparison with measurements, five of nine films with much La or Zr had a calculated κ of 1.6 to 1.8 times the measured one, though two of LaLuO₃ had a third too little. So a rise in κ that comes from adding either may not be real.", "density_g_per_cm3": {"mean": 6.041, "standard_error": 0.06, "cells": 6}, "youngs_modulus_gpa": {"mean": 140.117, "standard_error": 9.105, "cells": 5}, "refractive_index": {"mean": 2.252, "standard_error": 0.02, "cells": 4}, "static_dielectric_constant": {"mean": 24.411, "standard_error": 0.735, "cells": 4}, "tauc_gap_ev": {"mean": 4.277, "standard_error": 0.064, "cells": 4}, "mean_coordination": {"mean": 6.187, "standard_error": 0.057, "cells": 6}, "mean_bond_length_angstrom": {"mean": 2.06, "standard_error": 0.003, "cells": 6}, "formation_energy_ev_per_atom": {"mean": -3.553, "standard_error": 0.004, "cells": 6}, "reuss_lower_bound_on_youngs_modulus_gpa": 120.806, "neighbours": {"Hf": {"O": {"number": 6.5, "median_distance_angstrom": 2.107}}, "O": {"Hf": {"number": 0.854, "median_distance_angstrom": 2.107}, "Ti": {"number": 1.018, "median_distance_angstrom": 1.939}, "Zr": {"number": 1.222, "median_distance_angstrom": 2.127}}, "Ti": {"O": {"number": 5.521, "median_distance_angstrom": 1.939}}, "Zr": {"O": {"number": 6.63, "median_distance_angstrom": 2.127}}}, "spectrum": {"note": "Near and below the gap it includes the defect states that so fast a quench leaves.", "photon_energy_ev": [3.3, 3.8, 4.3, 4.8, 5.3, 5.8, 6.3, 6.8, 7.3], "epsilon_2": [0.0, 0.0, 0.04, 0.657, 2.179, 3.529, 4.102, 4.754, 5.339]}, "notes_on_the_results": {"remarks": ["Cell 1 gave no elastic constants. They came out unstable, which this method's noise can cause.", "HSE06's highest filled and lowest empty levels at Γ, which may be a defect's, lie 4.33, 4.20, 4.40, 4.17 eV apart in the cells. It puts the six levels on each side of the gap 1.22 eV further apart, on average, than r²SCAN does.", "Tauc's line is fitted to the cells' mean r²SCAN spectrum of independent electrons, raised by that much, where α is 30,000 to 200,000 cm⁻¹. α first reaches 10,000 cm⁻¹ at 4.45 eV and 100,000 cm⁻¹ at 5.00 eV.", "The cells' own indices are 2.237, 2.241, 2.221, 2.309, and those cells' mean density is 6.063 g/cm³."]}, "run_times": ["melt and quench on the learned potential PET-MAD-S 1.6 (with VASP's single points, to correct its pressure), 6 runs (96 to 102 atoms): 4,470 to 4,987 s each on 4 vCPUs (AMD EPYC).", "r²SCAN+rVV10 relaxation in VASP, 6 runs (96 to 102 atoms): 293 to 5,064 s each on 16 vCPUs (AMD EPYC, Intel Xeon).", "r²SCAN response to a field in VASP, 4 runs (96 to 102 atoms): 1,057 to 1,880 s each on 16 vCPUs (AMD EPYC, Intel Xeon).", "r²SCAN+rVV10 force constants in VASP, 4 runs (96 to 102 atoms): 308 to 1,170 s each on 16 vCPUs (AMD EPYC).", "r²SCAN+rVV10 elastic constants in VASP, with no result: 1,008 s on 16 vCPUs (Intel Xeon).", "HSE06 levels in VASP, 4 runs (96 to 102 atoms): 113 to 326 s each on 16 vCPUs (AMD EPYC, Intel Xeon).", "r²SCAN optical spectrum in VASP, 4 runs (96 to 102 atoms): 573 to 893 s each on 16 vCPUs (AMD EPYC).", "r²SCAN+rVV10 elastic constants in VASP, 5 runs (96 to 102 atoms): 492 to 1,555 s each on 16 vCPUs (AMD EPYC)."]}